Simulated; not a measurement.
{"formula": "Si", "space_group": "P6_3/mmc", "property": "point defect", "of": {"defect": "Al on Si's site"}, "method": {"name": "DD-RSH-CAM supercell at one k-point, with the atoms held where r²SCAN left them after a search in PBEsol, and corrected for its size", "program": "VASP 6.6.1, with our DFT code for the band gap and the permittivities, and pydefect 0.10.1 for the correction", "known_error": "Four deep acceptors' levels were 0.4 to 1.2 eV deeper than measured."}, "notes": ["Charges from +1 to −1 were calculated, in a supercell of 48 atoms whose images lie 9.9 Å apart. There, at one mean-value k-point, away from Γ, VASP relaxed six defect structures with PBEsol, and then, with r²SCAN, the best at each charge that the defect held. A relaxation stops, often at its first step in the second functional, once it is predicted to gain under 4 meV more in the first or 8 meV in the second, and that gain is counted. One that runs out of steps may have up to 50 meV left. The size correction (after Kumagai and Oba) uses a static permittivity of 11.4 to 12.3 by axis.", "Only the nearest neighbours are listed, so longer bonds may be left out.", "A shallow level's depth isn't the hybrid's own, since the model takes its mass and permittivity from the study in r²SCAN."], "caution": "Some of these results are doubtful; see the notes after them.", "values": {"host_band_gap_eV": 0.91, "stable_charges": [0, -1], "transition_levels": [{"charges": "0/-1", "above_valence_band_eV": 0.04, "below_conduction_band_eV": 0.87, "kind": "shallow acceptor"}]}, "measured": ["Measured on Si (diamond, Fd-3m): defect level above the valence band 0.067 eV (single crystal, for Al, acceptor).", "Measured on Si (Fd-3m): defect level above the valence band 0.07 eV (for Al, acceptor, Hall effect vs temperature).", "Measured on Si (Fd-3m): defect level above the valence band 0.07 eV (for Al, shallow acceptor, substitutional).", "Measured on Si (Fd-3m): defect level above the valence band 68.9 meV (for Al, acceptor, Si site).", "Measured on Si (Fd-3m): defect level above the valence band 0.068 eV (for Al, acceptor, substitutional).", "Measured on Si (phase not stated): defect level above the valence band 0.067 eV (for Al, 4.2 K, acceptor, optical ionisation energy, about 1e16 dopants per cm3, infrared absorption)."], "structure": {"cell": {"a": 3.833, "c": 6.341}, "sites": [["Si", "4f", "1/3", "2/3", 0.0631]], "relaxed_in": "r²SCAN", "starting_structure": "a calculated one from the Materials Project"}, "ground_state": {"method": "r²SCAN", "program": "our DFT code", "energy_above_hull_meV_per_atom": 13, "magnetic_order": "none"}, "notes_on_the_results": {"notes": ["VASP then ran DD-RSH-CAM on two of the defect's structures and on the perfect cell, with the atoms held. Those are the states that were stable in r²SCAN or might become so, and the hybrid hasn't tested any other charge. The valence-band top is the perfect cell's highest level, moved by r²SCAN's step from its k-point to the true top, and the gap of 0.9 eV is DD-RSH-CAM's by our DFT code. DD-RSH-CAM's share of exact exchange falls from 100% at short range to 8% at long range, which is the inverse of the crystal's electronic permittivity, and is half way between at 0.4 Å.", "As the Fermi level rises through the gap, the defect's charge goes from 0 to −1. (0/−1) is shallow: no deeper state of its hole was found, and a hydrogen-like model with a calculated band mass of 0.39 free-electron masses binds it by roughly 0.039 eV. No positive state was found to be stable in the gap.", "Counting from the valence-band top, the study from r²SCAN's energies, in HSE06's gap of 1.0 eV, has (0/−1) shallow, about 0.039 eV from the valence-band top by a hydrogen-like model.", "At a charge of −1, it has 4 Si at 2.42 Å, where Si had 4 Si at 2.36 Å.", "In DD-RSH-CAM some of the charge is in a band at a charge of 0, so that state is left out.", "These further numbers aren't settled. A state at a charge of 0 isn't counted, since some of the charge is in a band. If it is counted, then by DD-RSH-CAM's own states, at 0 and −1, (0/−1) lies 0.03 eV inside the valence band. The energy of so spread a hole depends on the cell. At its one k-point, the perfect crystal's highest filled level lies 0.50 eV below the valence-band top, and the hole gains up to 0.16 eV by exchange with itself.", "The remaining notes are on the crystal's structure and ground state.", "Another structure of this formula, a measured one (COD 4104917) in space group Fd-3m, lies 13 meV per atom below the crystal.", "At its size, the gap in r²SCAN is typically 20 to 40% too narrow, by our tests, and can be under half the real one."]}, "run_times": {"this_property": ["Our DFT code, r²SCAN DFPT permittivity and Born charges with their ground state (4 atoms, 320 k-points, 1,568-point k-mesh for the density and further k-points of its own for the field's response): 56 s on 4 vCPUs (AMD EPYC).", "Our DFT code, RPA@r²SCAN dielectric matrix at one q-point with its ground state (4 atoms, 2×2×2 k-mesh, 724 empty bands, 150 eV screening cutoff): 6 s on 4 vCPUs (AMD EPYC).", "Our DFT code, DD-RSH-CAM single point (4 atoms, 245 k-points): 8 s on 16 vCPUs (AMD EPYC).", "Our DFT code, DD-RSH-CAM's screened stand-in single point with band energies (4 atoms, 245 k-points, bands at 2 k-points): 14 s on 16 vCPUs (AMD EPYC).", "Our DFT code, r²SCAN single point (4 atoms, 144 k-points): 10 s on 4 vCPUs (Intel Xeon).", "Our DFT code, HSE06 single point with band energies (4 atoms, 245 k-points, bands at 2 k-points): 12 s on 16 vCPUs (AMD EPYC).", "Our DFT code, r²SCAN single point with band energies (4 atoms, 320 k-points, bands at 4 k-points): 13 s on 4 vCPUs (Intel Xeon).", "Our DFT code, r²SCAN DFPT Γ-point phonons, permittivity and Born charges with their ground state (4 atoms, 320 k-points, 1,568-point k-mesh for the density and further k-points of its own for the field's response): 2.9 min on 4 vCPUs (Intel Xeon).", "pydefect, finite-size charge corrections, 6 runs: 2 s each on 4 vCPUs, summing to 12 s.", "Its runs, timed or not, include those on the perfect crystal, and the semilocal search for the defect's structures."]}}